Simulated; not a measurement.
{"formula": "Ta4C3N", "space_group": "Pm-3m", "property": "Raman spectrum", "method": {"name": "harmonic modes at Γ, from force constants by perturbation theory in r²SCAN", "program": "The DFT code, with our own scripts for the modes and their symmetries", "known_error": "In our tests on 8 metals, half of 23 measured Raman lines were met within 2.1%, but three were 13 to 15% off."}, "notes": ["The k-points can move a metal's low modes far: in our tests a denser mesh raised one by half in one metal, and made a large imaginary one real in another.", "Wavevectors q are in the reciprocal axes of the conventional cell.", "The values leave out spin–orbit coupling."], "caution": "Some of these results are doubtful; see the notes after them.", "values": {"lines_allowed_by_symmetry": 0, "strongest_line_cm-1": null, "strongest_line_percent_of_area": null, "strongest_line_efficiency_1e-9_per_cm_per_sr": 0, "total_efficiency_1e-9_per_cm_per_sr": 0, "lines": [], "optical_modes_by_where_symmetry_allows_them": {"infrared": "5T1u", "neither Raman nor infrared": "2T2u"}}, "structure": {"cell": {"a": 4.445}, "sites": [["Ta", "1a", 0, 0, 0], ["Ta", "3c", 0, 0.5, 0.5], ["C", "3d", 0.5, 0, 0], ["N", "1b", 0.5, 0.5, 0.5]], "relaxed_in": "r²SCAN", "starting_structure": "an ordered model of a disordered alloy, made by putting other elements into a structure from the Materials Project or the Crystallography Open Database and relaxing it with the learned potential PET-OMat"}, "ground_state": {"method": "r²SCAN", "program": "dft", "energy_above_hull_meV_per_atom": 81, "magnetic_order": "none"}, "notes_on_the_results": {"notes": ["There is no first-order Raman line. Weaker scattering by pairs of phonons isn't calculated.", "Its harmonic spectrum, by frozen waves, has a mode of 57i cm⁻¹ at q = (1/4, 1/4, 1/4), so the crystal may distort at 0 K, and all of this is for the undistorted structure."]}, "run_times": {"this_property": ["r²SCAN DFPT Γ-point phonons with their ground state (8 atoms, 11×11×11 k-mesh): 3.1 min on 16 vCPUs (AMD EPYC)."]}}